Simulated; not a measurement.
{"formula": "CaAs2O6", "space_group": "P6_3/mcm", "property": "lattice thermal conductivity", "of": {"temperature_K": 600}, "method": {"name": "the phonons' Boltzmann equation with three-phonon, four-phonon and isotope scattering, and wave-like tunnelling between branches, on forces from r²SCAN", "program": "The DFT code, phono3py 4.13 and FourPhonon 1.3, with our own scripts for the force constants", "known_error": "In our test of r²SCAN near 300 K on 44 crystals that are bonded in three dimensions, it lay typically 13% above single crystals' measured values and 50% above polycrystals', and one in ten was off by a factor of 2."}, "notes": ["The crystal is taken as perfectly ordered, and any mixing of its elements on one kind of site, as in a solid solution, would usually lower the conductivity, and greatly if their masses differ widely.", "The conductivity is a mean over directions, for the perfect lattice as it is at 0 K, whether or not that survives to this temperature.", "The force constants were fitted to the forces in 52 randomly displaced supercells, with Born charges found by perturbation theory with r²SCAN.", "The strongest bonds set the cubic forces' share, which says little of a loosely held atom.", "The carriers' medians are weighted by the heat that each mode carries, and that of the free path needn't be the product of the other two. These medians follow whichever modes still carry the heat, so more scattering can raise them.", "The carriers' speed along a direction is only its part that way, and the figures that name no direction are of the mean.", "Branches are counted from the lowest at each wavevector.", "The phonons' mesh has 405 wavevectors, and a listed mode's share of the heat is that of all its equivalent wavevectors together. The modes nearest Γ also stand for the longer waves that the mesh misses, so their shares, and those of the lowest frequencies, depend on the mesh.", "Tunnelling between branches is in the conductivity, and is left out of the shares of the heat and of the medians.", "Wavevectors q are in the reciprocal axes of the conventional cell.", "The remaining notes are on the crystal's structure and ground state.", "The gap in r²SCAN is typically 20 to 30% too narrow, by our tests."], "structure": {"cell": {"a": 4.831, "c": 10.293}, "sites": [["Ca", "2a", 0, 0, 0.25], ["As", "4d", "1/3", "2/3", 0], ["O", "12k", 0.3762, 0, 0.1]], "relaxed_in": "r²SCAN", "starting_structure": "a guess, made by putting other elements into another crystal's structure, and relaxing or resizing it with learned potentials"}, "values": {"conductivity_W_per_m_K": 8.6, "conductivity_by_axis_W_per_m_K": {"a": 11, "b": 11, "c": 4.0}, "isotopically_pure_conductivity_W_per_m_K": 8.6, "conductivity_in_100_nm_grains_W_per_m_K": 6.4, "conductivity_by_axis_within_one_100_nm_grain_W_per_m_K": {"a": 8.1, "b": 8.1, "c": 3.1}, "frequency_below_which_heat_is_carried_in_100_nm_grains_cm-1": {"50%": 123, "90%": 381}, "percent_of_heat_by_the_lowest_three_branches_in_100_nm_grains": 41, "lattice_thermal_diffusivity_mm2_per_s": 2.7, "isochoric_heat_capacity_MJ_per_m3_K": 3.22, "heat_carriers": {"median_free_path_nm": 21, "median_speed_km_per_s": 3.8, "median_lifetime_ps": 5.3, "percent_of_heat_capacity_that_carries_half_the_heat": 1.3}, "heat_carriers_along_the_best_direction": {"median_speed_km_per_s": 3.3, "median_lifetime_ps": 5.2, "percent_of_heat_capacity_that_carries_half_the_heat": 0.78}, "heat_carriers_along_the_worst_direction": {"median_speed_km_per_s": 2.6, "median_lifetime_ps": 6.3, "percent_of_heat_capacity_that_carries_half_the_heat": 0.5}, "frequency_below_which_heat_is_carried_cm-1": {"50%": 98, "90%": 351}, "percent_of_heat_by_frequency_cm-1": {"0 to 50": 16, "50 to 100": 35, "100 to 150": 26, "150 to 200": 5, "200 to 250": 4, "250 to 300": 3, "300 to 350": 2, "350 to 400": 4, "400 to 450": 2, "over 450": 4}, "percent_of_heat_by_branch": {"1": 12, "2": 22, "3": 15, "4": 11, "5": 14, "6": 5, "7 to 54": 21}, "modes_that_carry_the_most_heat": [{"branch": 3, "at": "q = (1/9, 0, 0)", "equivalent_wavevectors": 6, "frequency_cm-1": 73, "speed_km_per_s": 8.1, "lifetime_ps": 16, "percent_of_heat": 7.6}, {"branch": 2, "at": "q = (1/9, 0, 0)", "equivalent_wavevectors": 6, "frequency_cm-1": 39, "speed_km_per_s": 4.2, "lifetime_ps": 48, "percent_of_heat": 6.2}, {"branch": 4, "at": "q = (1/9, 0, 1/5)", "equivalent_wavevectors": 12, "frequency_cm-1": 77, "speed_km_per_s": 7.5, "lifetime_ps": 8.9, "percent_of_heat": 5.8}, {"branch": 2, "at": "q = (1/9, 0, 1/5)", "equivalent_wavevectors": 12, "frequency_cm-1": 43, "speed_km_per_s": 4.0, "lifetime_ps": 17, "percent_of_heat": 3.2}, {"branch": 1, "at": "q = (1/9, 0, 1/5)", "equivalent_wavevectors": 12, "frequency_cm-1": 43, "speed_km_per_s": 4.2, "lifetime_ps": 14, "percent_of_heat": 3.0}, {"branch": 5, "at": "q = (1/9, 1/9, 1/5)", "equivalent_wavevectors": 12, "frequency_cm-1": 124, "speed_km_per_s": 6.7, "lifetime_ps": 6.3, "percent_of_heat": 2.7}, {"branch": 5, "at": "q = (1/9, 1/9, 0)", "equivalent_wavevectors": 6, "frequency_cm-1": 123, "speed_km_per_s": 7.1, "lifetime_ps": 7.9, "percent_of_heat": 2.0}, {"branch": 5, "at": "q = (2/9, 0, 1/5)", "equivalent_wavevectors": 12, "frequency_cm-1": 142, "speed_km_per_s": 6.8, "lifetime_ps": 4.4, "percent_of_heat": 1.8}], "heat_capacity_weighted_anharmonic_linewidth_percent_of_frequency": 1.9, "cubic_forces_at_classical_thermal_displacements_percent_of_harmonic": 16, "four_phonon_percent_of_heat_carrying_phonons_scattering": 7, "tunnelling_percent_of_conductivity": 7}, "ground_state": {"method": "r²SCAN", "program": "dft", "energy_above_hull_meV_per_atom": 6, "magnetic_order": "none"}, "notes_on_the_results": {"notes": ["The conductivity would be 7% higher without four-phonon scattering, and unchanged in the relaxation-time approximation.", "Our own correction for the longest sound waves, which phono3py's mesh samples poorly, gives 12% of the conductivity.", "The grains' walls are taken to scatter every phonon. The conductivity in grains includes 0.59 W/(m K) of tunnelling, which was calculated again with the walls' scattering added to the modes' widths. The values by axis within one grain include tunnelling.", "Tunnelling isn't calculated again for the mean values without four-phonon scattering and with one isotope of each element, but is held at 0.59 W/(m K).", "By the fitted force constants, the lowest optical mode at Γ is 66 cm⁻¹, moving the atoms mostly perpendicular to c, with 60% of its kinetic energy on As and 40% on O; and the lowest mode of the waves that double the cell, at A, is 45 cm⁻¹, moving the atoms mostly perpendicular to c, with 55% of its kinetic energy on As and 36% on O. A mode can be low because its atoms are heavy, so these shares needn't show which atom is held most loosely.", "A separate calculation of its harmonic spectrum, by frozen waves, found no imaginary mode at its own wavevectors.", "The remaining notes are on the crystal's structure and ground state.", "The crystal lies 6 meV per atom above another structure of this formula, one from the Materials Project in space group P-31m."]}, "run_times": {"this_property": ["Drawing of randomly displaced supercells: 1 s on 4 vCPUs (AMD EPYC).", "r²SCAN single point, 46 runs: from 8 s (72 atoms, 6 k-points) to 29 s (90 atoms, 6 k-points) on 16 vCPUs (Intel Xeon), summing to 12 min.", "r²SCAN single point, 10 runs (54 atoms): from 20 s to 39 s (both of those: 6 k-points) on 4 vCPUs (Intel Xeon), summing to 4.3 min.", "r²SCAN DFPT permittivity and Born charges with their ground state (18 atoms, 75 k-points, further k-points of its own for the field's response): 18 s on 16 vCPUs (Intel Xeon).", "phono3py and FourPhonon, phonon Boltzmann transport with three-phonon scattering and randomly sampled four-phonon processes, after a fit of force constants to given forces (18 atoms, 405 three-phonon q-points): 2.5 min on 16 vCPUs (AMD EPYC).", "Together these used 4.2 vCPU-hours."]}}